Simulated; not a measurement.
{"formula": "KHgPuSe3", "space_group": "Cmcm", "property": "electric field gradients and quadrupole couplings", "method": {"name": "r²SCAN+rVV10", "program": "dft", "known_error": "These runs use the DFT code's usual PAW data, as the ground state did."}, "notes": ["The gradients are for atoms at rest. Vzz is the tensor's principal value of largest size. A coupling is the size of eQVzz/h, for the isotope's tabulated quadrupole moment Q (Stone, IAEA, INDC(NDS)-0833, 2021). A site's number counts its element's sites in the structure's order.", "Spin–orbit coupling is left out, which can move the gradients at and beside Hg and Pu. In our tests it moved some heavy elements' by next to nothing, and Bi's in Bi₂Se₃ by over half.", "We haven't compared a gradient at Hg with measurement, so the known error doesn't cover it.", "The gradients are those of the magnetic state, whose order, uneven filling of the orbitals or slight distortion can give a site a gradient or an asymmetry that the structure's symmetry forbids. Where it makes a site's atoms differ, the largest is given. An NQR line leaves out the hyperfine field of that order, which would split it.", "The remaining notes are on the crystal's structure and ground state.", "A partly filled 5f shell has several states in r²SCAN, and a calculation can end in one that is up to 0.1 eV per atom above the lowest, with another gap and another ranking of the magnetic orders.", "r²SCAN puts the filled 5f levels of plutonium too high and the empty ones too low, so the real gap may be much wider than r²SCAN's.", "r²SCAN+rVV10 can choose the wrong magnetic order, or give one to a crystal that really has none."], "caution": "The crystal's structure or ground state is in some doubt; see the notes after the results.", "structure": {"cell": {"a": 4.28, "b": 14.496, "c": 11.145}, "sites": [["K", "4c", 0, 0.2518, 0.25], ["Hg", "4c", 0, 0.5439, 0.25], ["Pu", "4a", 0, 0, 0], ["Se", "4c", 0, 0.9255, 0.25], ["Se", "8f", 0, 0.3653, 0.5494]], "relaxed_in": "r²SCAN+rVV10", "starting_structure": "a calculated one from the Alexandria database"}, "values": {"sites": {"K": {"Vzz_1e21_V_per_m2": 0.128, "asymmetry": 0.19, "isotope": "39K", "quadrupole_coupling_size_MHz": 0.186, "highest_NQR_line_MHz": 0.094}, "Hg": {"Vzz_1e21_V_per_m2": -19.1, "asymmetry": 0.4, "Vzz_axis": "along c", "isotope": "201Hg", "quadrupole_coupling_size_MHz": 179, "highest_NQR_line_MHz": 91.6}, "Pu": {"Vzz_1e21_V_per_m2": null}, "Se1": {"Vzz_1e21_V_per_m2": -16.9, "asymmetry": 0.66}, "Se2": {"Vzz_1e21_V_per_m2": 26.4, "asymmetry": 0.01}}}, "ground_state": {"method": "r²SCAN+rVV10", "program": "dft", "energy_above_hull_meV_per_atom": 14, "magnetic_order": "ferromagnetic", "kind_of_order_is_decided_in_this_method": false}, "notes_on_the_results": {"notes": ["In 10²¹ V/m², Vzz comes out as +18.0 (asymmetry 0.54) at Pu. That isn't given as a value, since the f shell may be partly filled, and this calculation can't be relied on for which of its orbitals are filled.", "The remaining notes are on the crystal's structure and ground state.", "The ground state's moments on plutonium are the spins alone, without the orbital moments that spin–orbit coupling brings. The real moments on plutonium, and their order, may be quite different, or they may vanish.", "The magnetic order is undecided, since the lowest states are too close to rank with confidence.", "The gap depends on the order: in r²SCAN+rVV10 and on the same k-points, another state, with opposed spins and no net moment, has a gap that is 0.06 eV wider."]}, "run_times": {"this_property": ["r²SCAN+rVV10 single point with electric field gradients (12 atoms, 120 k-points, spin-polarised): 2.4 min on 4 vCPUs (Intel Xeon)."]}}